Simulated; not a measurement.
{"material": "amorphous Sn₅₀Zn₅₀ oxide", "family": "amorphous oxide semiconductors", "design": {"base": "Sn", "second": "Zn", "second_percent": 50, "third": null, "third_percent": 0, "fourth": null, "fourth_percent": 0}, "nominal_atomic_percent": {"O": 60.0, "Sn": 20.0, "Zn": 20.0}, "method": "The learned potential PET-MAD-S 1.6 cooled 6 melts of about 100 atoms (starting temperature 3200 to 3600 K) at 71 to 240 K/ps, with its pressure corrected to DFT's, to 45% of their starting temperature, and then to 300 K in a few ps. r²SCAN+rVV10 then relaxed each glass's atoms and volume at 0 K. Springs kept the hot anions from pairing. So fast a quench leaves more disorder than a real glass has, and the composition may really crystallise or unmix. VASP then calculated the cells in r²SCAN+rVV10 at one k-point, without spin. A cell counts as relaxed if no force is over 0.15 eV/Å. A learned potential proposes how the ions follow a strain or a field, and directions in which it slides are pinned. That can leave one cell's modulus a fifth too high. The moduli are Voigt's averages, an upper bound. Neighbours are counted within 1.32 times the cation's usual distance to its three nearest anions, and their means are over the cations. The mean bond length averages each kind of bond's median. The formation energy is from the elements' crystals and molecules, whose runs had their own cutoff and k-meshes, with no correction. The electrons' responses are plain r²SCAN's. ε∞ is from our DFT code, by perturbation theory on a 3×3×3 mesh, with the cells as VASP had relaxed them. The ions' part of κ is VASP's, with Born charges from a finite field at one k-point. The spectrum is VASP's, of independent electrons on a 3×3×3 mesh, with the empty bands raised by HSE06's shift. Tauc's line is fitted where α is 30,000 to 200,000 per cm, and no gap is given where it ends well below the cells' lowest transitions. The index is at 633 nm, from our DFT code's ε∞, with that spectrum's dispersion.", "check_against_measurements": {"summary": "Against measurements on dense films and bulk glasses of oxides and oxynitrides, this method's mean error, and its root-mean-square error in a change, were: density 1% low and 5% (45 cases); Young's modulus 18% low and 21% (29 cases); index 1% high and 3% (34 cases); dielectric constant κ 3% low and 37% (76 cases); Tauc gap 13% low and 23% (31 cases, and 1 with no value). Over amorphous materials of all sorts, they were 1% high and 2% for 50 bond lengths, and 1% high and 13% for 53 coordination numbers. No formation energy or thermal conductivity was compared. Those cases had ε∞ from VASP's finite field at one k-point, so the index and κ with our DFT code's ε∞ haven't been compared with measurements.", "properties": {"density": {"bar": "met", "least_change_taken_as_resolved": "12%"}, "Young's modulus": {"bar": "missed, with an error in a change of 21% (23% among films), against a bar of 11% and 64% for predicting no change", "least_change_taken_as_resolved": "26%"}, "refractive index": {"bar": "missed, with an error in a change of 4.1% among films, against a bar of 3.5% and 19% for predicting no change", "least_change_taken_as_resolved": "7%"}, "dielectric constant κ": {"bar": "missed, with an error in a change of 37% (45% among films), against a bar of 15% and 90% for predicting no change", "least_change_taken_as_resolved": "57%"}, "mean bond length": {"bar": "missed, with an error in a change of 2.7% among films, against a bar of 2% and 22% for predicting no change", "least_change_taken_as_resolved": "4%"}, "mean coordination number": {"bar": "missed, with an error in a change of 13% (15% among films), against a bar of 10% and 69% for predicting no change", "least_change_taken_as_resolved": "17%"}}}, "density_g_per_cm3": {"mean": 6.258, "standard_error": 0.032, "cells": 6}, "youngs_modulus_gpa": {"mean": 121.635, "standard_error": 3.271, "cells": 6}, "refractive_index": {"mean": 2.129, "standard_error": 0.011, "cells": 4}, "static_dielectric_constant": {"mean": 14.416, "standard_error": 0.367, "cells": 4}, "mean_coordination": {"mean": 5.192, "standard_error": 0.032, "cells": 6}, "mean_bond_length_angstrom": {"mean": 2.044, "standard_error": 0.002, "cells": 6}, "formation_energy_ev_per_atom": {"mean": -1.695, "standard_error": 0.006, "cells": 6}, "reuss_lower_bound_on_youngs_modulus_gpa": 114.94, "neighbours": {"O": {"Sn": {"number": 1.933, "median_distance_angstrom": 2.066}, "Zn": {"number": 1.528, "median_distance_angstrom": 2.016}}, "Sn": {"O": {"number": 5.8, "median_distance_angstrom": 2.066}}, "Zn": {"O": {"number": 4.583, "median_distance_angstrom": 2.016}}}, "notes_on_the_results": {"remarks": ["1 of the 6 melts showed Bragg peaks at first, and ended amorphous only when cooled again, faster.", "HSE06's highest filled and lowest empty levels at Γ, which may be a defect's, lie 2.31, 1.74, 2.31, 2.39 eV apart in the cells. It puts the six levels on each side of the gap 1.20 eV further apart, on average, than r²SCAN does.", "No Tauc gap is given, since the fitted line ends below the cells' lowest transitions.", "The cells' own indices are 2.132, 2.158, 2.109, 2.117, and those cells' mean density is 6.258 g/cm³."]}, "run_times": ["r²SCAN response to a field in our DFT code, 4 runs (100 atoms): 29 to 33 s each on one H100."]}